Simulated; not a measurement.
{"formula": "Pb7Bi4Se13", "space_group": "C2/m", "property": "the band gap as a Kohn–Sham gap plus an explicit derivative discontinuity", "method": {"name": "the GLLB-SC potential, starting from the crystal as relaxed in r²SCAN+rVV10", "program": "GPAW 26.7.0", "run_in": "GLLB-SC", "in_general": "Kuisma and colleagues' potential (2010) models exact exchange, and jumps when an electron is added. It runs self-consistently on the ground state's structure, in any antiferromagnetic order, without spin–orbit coupling. Against measured gaps (Tran and Blaha's list, 2017), at measured cells, ours err by 0.35 eV without bias for 29 common s–p semiconductors. They average 0.8 eV too high for 19 wide-gap insulators, and 0.9 too low for four copper(I) compounds. GPAW gives the levels and the discontinuity, and our own scripts find the band edges. Any check in JDFTx uses pseudopotentials from an atomic solver of our own, since it can't read GPAW's files.", "caveats": ["The real crystal has Pb and Bi partly mixed. This is an ordered model of it."]}, "structure": {"cell": {"a": 14.072, "b": 4.229, "c": 23.654, "beta": 96.79}, "sites": [["Pb", "2a", 0, 0, 0], ["Pb", "4i", 0.1472, 0, 0.5414], ["Pb", "4i", 0.2611, 0, 0.2844], ["Pb", "4i", 0.4799, 0, 0.163], ["Bi", "4i", 0.2571, 0, 0.9138], ["Bi", "4i", 0.4407, 0, 0.6234], ["Se", "2d", 0, 0.5, 0.5], ["Se", "4i", 0.0784, 0, 0.6518], ["Se", "4i", 0.1207, 0, 0.1178], ["Se", "4i", 0.1514, 0, 0.8071], ["Se", "4i", 0.2082, 0, 0.408], ["Se", "4i", 0.3672, 0, 0.0402], ["Se", "4i", 0.3834, 0, 0.7314]], "relaxed_in": "r²SCAN+rVV10", "starting_structure": "a calculated one from the Materials Project"}, "values": {"band_gap_in_GLLB-SC_in_eV": 1.18, "excess_of_the_least_direct_gap_over_the_band_gap_in_GLLB-SC_in_eV": 0}, "notes_on_the_results": {"notes": ["Band gap in GLLB-SC, by GPAW, on the structure that r²SCAN+rVV10 gave: 1.18 eV, direct, at the zone-boundary point k = (1, 0, −0.5). Here k is in the reciprocal axes of the conventional cell.", "The Kohn–Sham levels lie 0.83 eV apart, and the derivative discontinuity raises the empty ones by 0.36 eV.", "Band gap in r²SCAN+rVV10 itself, by our DFT code in the ground state: 0.77 eV, direct, at the zone-boundary point k = (1, 0, −0.5)."]}, "run_times": {"this_calculation": ["GPAW, GLLB-SC ground state and band-edge search (24 atoms, 40 k-points): 31 min on 16 vCPUs (AMD EPYC)."]}}